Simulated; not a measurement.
{"formula": "Sr3Ca3Zn4", "space_group": "Amm2", "property": "relaxed structure and formation energy", "method": {"name": "r²SCAN", "program": "dft", "known_error": "On alloys and other crystals with few anions or none in our tests, it missed measured formation enthalpies by 0.05 eV per atom and volumes by 1.5% on average. Its competing phases and elements may have used any of our builds. Put on one zero, their energies agreed within 0.13 meV per atom in nine of ten, but about one magnetic run in fifty ended in another state."}, "notes": ["A learned potential took the relaxation's first steps, and DFT finished it. No distortion of lower symmetry was looked for, except any that an order of spins or orbitals brings, so the crystal may be unstable against one.", "The hull is built from a list of measured and predicted phases of these elements, in the same method. Most of those were relaxed by a learned potential and then loosely by DFT, which in a few left the potential's cell as it was.", "The states at the Fermi level are averaged over about 0.1 eV.", "A label such as Sr1 counts that element's sites, in the structure's order.", "The formation energy is relative to fcc Sr (ferromagnetic in r²SCAN, unlike the real metal; the moments lower that metal by about 8 meV per Sr atom), fcc Ca and hcp Zn.", "Our list of phases has no other structure of this formula, so none was compared."], "structure": {"cell": {"a": 4.744, "b": 11.632, "c": 11.622}, "sites": [["Sr", "2a", 0, 0, 0], ["Sr", "4d", 0, 0.1735, 0.3313], ["Ca", "2a", 0, 0, 0.6573], ["Ca", "4e", 0.5, 0.2459, 0.5825], ["Zn", "2b", 0.5, 0, 0.2183], ["Zn", "2b", 0.5, 0, 0.4503], ["Zn", "4e", 0.5, 0.1106, 0.8238]], "relaxed_in": "r²SCAN", "before_relaxation": {"source": "a calculated one from the Alexandria database", "space_group": "Amm2", "cell": {"a": 4.807, "b": 11.591, "c": 11.598}, "sites": [["Sr", "2a", 0, 0, 0], ["Sr", "4d", 0, 0.173, 0.3315], ["Ca", "2a", 0, 0, 0.658], ["Ca", "4e", 0.5, 0.2467, 0.5822], ["Zn", "2b", 0.5, 0, 0.2153], ["Zn", "2b", 0.5, 0, 0.4542], ["Zn", "4e", 0.5, 0.114, 0.8248]]}}, "values": {"formation_energy_eV_per_atom": -0.157, "energy_above_hull_meV_per_atom": 39, "cohesive_energy_eV_per_atom": 1.91, "band_gap_eV": 0.0, "states_at_fermi_level_per_eV_per_atom": 0.89, "unenhanced_sommerfeld_coefficient_mJ_per_K2_per_mol_of_atoms": 2.09, "density_g_per_cm3": 3.34, "volume_Å3_per_atom": 32.07, "magnetic_order": "none", "dimensions_of_bonding": 3, "is_polar": true, "nearest_neighbours_Å": {"Zn–Zn": 2.57, "Ca–Zn": 3.22, "Sr–Zn": 3.38}, "neighbours": {"Sr1": "6 Zn (4 at 3.39 and 2 at 3.47 Å) and 5 Ca (4 at 3.91 and 1 at 3.98 Å)", "Sr2": "6 Zn (2 at 3.38, 2 at 3.41 and 2 at 3.46 Å) and 4 Ca at 3.86 Å", "Ca1": "6 Zn (4 at 3.32 and 2 at 3.38 Å), 4 Ca at 3.82 Å and 1 Sr at 3.98 Å", "Ca2": "4 Zn at 3.22 to 3.44 Å, 2 Ca at 3.82 Å and 6 Sr (4 at 3.86 and 2 at 3.91 Å) [distorted cuboctahedron]", "Zn1": "1 Zn at 2.70 Å, 2 Ca at 3.35 Å and 6 Sr (4 at 3.38 and 2 at 3.47 Å)", "Zn2 and Zn3": "1 Zn at 2.57 to 2.70 Å, 4 Ca at 3.22 to 3.44 Å and 4 Sr at 3.39 to 3.46 Å"}, "lowest_mixture_of_other_formulas": [{"formula": "CaZn", "space_group": "Pnma", "share_of_atoms": 0.4, "formation_energy_eV_per_atom": -0.252, "structure_is_by_analogy": true}, {"formula": "CaZn2", "space_group": "Imma", "share_of_atoms": 0.3, "formation_energy_eV_per_atom": -0.318, "structure_is_from": "the Materials Project"}, {"formula": "Sr", "share_of_atoms": 0.3}], "energy_above_that_mixture_meV_per_atom": 39}, "notes_on_the_results": {"notes": ["The relaxed crystal is itself among the listed phases, one from Alexandria.", "No lower state came from starting with parallel spins. The first, coarse run had moments, which died in the relaxation."]}, "run_times": {"relaxation_and_ground_state": ["The learned potential PET-MAD, first guess at the structure, which DFT may not use (10 atoms): 11 s on 4 vCPUs (Intel Xeon).", "r²SCAN single point, 5 runs (10 atoms): from 17 s (90 k-points, light settings) to 99 s (90 k-points, spin-polarised, light settings) on 4 vCPUs (AMD EPYC), summing to 4.3 min.", "r²SCAN relaxation, 3 runs (10 atoms): from 23 s (288 k-points, 6 steps) to 2.8 min (128 k-points, spin-polarised, 8 steps) on 16 vCPUs (AMD EPYC), summing to 5.5 min.", "r²SCAN single point with band energies (10 atoms, 168 k-points, bands at 118 k-points): 25 s on 16 vCPUs (AMD EPYC).", "Together these used 1.9 vCPU-hours."]}}